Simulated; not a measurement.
{"formula": "Ba3NiRu2O9", "space_group": "P6_3/mmc", "property": "vacancy", "of": {"defect": "Ba vacancy", "site": ["Ba", "4f", "1/3", "2/3", 0.0889], "charge": 0}, "method": {"name": "r²SCAN+U (U = 2.4 eV on Ni) supercell, relaxed in a fixed cell", "program": "dft", "known_error": ""}, "notes": ["It is in an antiferromagnetic supercell of 120 atoms that repeats every 11.5 Å.", "In the compound the chemical potential of Ba is at most its element's, and wherever it is lower, the vacancy costs less by as much.", "Only the neutral defect was calculated, though in a crystal with a gap a charged one may cost less.", "An element's sites are numbered in the order in which the structure lists them.", "The remaining notes are on the crystal's structure and ground state.", "A non-collinear magnetic order, of which none was calculated, may be lower.", "r²SCAN+U can choose the wrong magnetic order, or give one to a crystal that really has none."], "caution": "Some of these results are doubtful; see the notes after them.", "values": {"formation_energy_with_its_atom_put_in_its_element_eV": 8.37, "element_as": "bcc Ba (space group Im-3m)", "change_of_net_moment_muB": null}, "structure": {"cell": {"a": 5.757, "c": 14.155}, "sites": [["Ba", "2b", 0, 0, 0.25], ["Ba", "4f", "1/3", "2/3", 0.0889], ["Ni", "2a", 0, 0, 0], ["Ru", "4f", "1/3", "2/3", 0.6538], ["O", "6h", 0.5163, 0.0326, 0.25], ["O", "12k", 0.1708, 0.3416, 0.5832]], "relaxed_in": "r²SCAN+U (U = 2.4 eV on Ni)", "starting_structure": "a calculated one from the Materials Project"}, "ground_state": {"method": "r²SCAN+U", "program": "dft", "energy_above_hull_meV_per_atom": 0, "magnetic_order": "antiferromagnetic"}, "notes_on_the_results": {"notes": ["Of the sites that DFT relaxed, the cheapest is Ba2.", "Relaxing moves the nearest atoms: 12 O by 0.06 Å outwards on average; 1 Ru by 0.08 Å inwards.", "It has a net moment of 0.59 μB. This cell's electrons don't divide between the spins in whole numbers, as a lone defect's would, so its moment is unsure. The crystal's gap in r²SCAN+U is 1.29 eV, and the vacancy leaves 2.0 empty states about 0.1 eV above the valence band. Further empty levels lie down to about 0.2 eV under the conduction band.", "If Ba's charge in the crystal is +2, as was assumed, its vacancy leaves two holes. A U can hold them on single atoms, so relaxations were started with them on chosen atoms, and with none chosen. In the lowest, no single atom with a U takes up much of them. Every start ended in that state. No start put a lone hole on a single anion. Other placements may be lower.", "A learned potential (PET-OMat) gave DFT its first guesses, and found no other low minimum by pushing the atoms around this vacancy. Two further starting structures for DFT, on one of the sites, had a new bond between two of the vacancy's anions. Those gave no clearly lower form. Also relaxed: Ba1, 0.22 eV higher (its largest move is O's 0.18 Å); Ba2 from a starting structure with bonded anions, 2.37 eV higher (its largest move is O's 1.48 Å and its shortest new contact is O–O at 1.46 Å).", "The remaining notes are on the crystal's structure and ground state.", "In its magnetic order, a distortion shifts atoms by up to 0.05 Å, which is averaged out in the structure that is given.", "The crystal has moments on Ru, which has no U, and in our tests on such compounds the gap in r²SCAN+U was typically a third of HSE06's.", "The ground state leaves out spin–orbit coupling, which is strong on Ru, and can change or remove the moments, and with them the order and any gap."]}, "run_times": {"this_property": ["The learned potential PET-OMat, relaxations of a supercell with a vacancy (119 atoms, 2 defect positions): 2.6 min on 16 vCPUs (AMD EPYC).", "r²SCAN+U relaxation in a fixed cell, 13 runs (4 k-points, spin-polarised): from 85 s (119 atoms, 6 steps) to 5.3 min (119 atoms, 12 steps) on 16 vCPUs (AMD EPYC), summing to 36 min.", "r²SCAN+U single point, 3 runs (spin-polarised): from 19 s (60 atoms, 8 k-points) to 3.8 min (119 atoms, 16 k-points) on 16 vCPUs (AMD EPYC), summing to 4.7 min.", "Together these used 12 vCPU-hours.", "Its runs, timed or not, include those on the perfect crystal, but not any shared ones behind its element's energy."]}}